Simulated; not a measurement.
{"material": "amorphous SiO₂/largely crystalline HfO₂ with an oxide layer of 75% Ba and 25% Ti", "family": "dipole layers between amorphous silica and largely crystalline hafnia", "design": {"dopant": "Ba", "codopant": "Ti", "share": 25}, "added_cations_1e14_per_cm2": {"Ba": 5.44, "Ti": 1.81}, "method": "Learned potentials made this structure. NEP89 quenched the two films, and PET-MAD relaxed them, and then, with every mass set to 25 u, melted the middle of the stack at 5000 K, held it at 3200 K for 4.5 ps, cooled it to 1400 K in 9 ps and then to 100 K, and relaxed it. r²SCAN at 500 eV (PAW, Γ point, dipole correction) then relaxed it for up to 12 steps, towards 0.12 eV/Å. Atoms tagged 0 stayed where the potentials put them, and those tagged 2 moved as one body. The undoped stacks' and crystalline oxides' values were calculated beforehand in the DFT code, with the same PAW files. A threshold shift is the vacuum step of a blank, which is the same stack with a layer of HfO₂, less this stack's.", "check_against_measurements": "This method missed its check: for six elements, differences between mean shifts were 0.32 V off, where 0.25 was allowed and predicting no change gives 0.44. That supports a large change's direction, and not its size. The other quantities are unchecked. No measured shift was compared for Ba. Measured with Ti alone, in other stacks: about +0.25 V for 1 nm of its oxide (Maeng et al., Applied Physics Letters 96, 082905, 2010).", "limits": "There is no silicon channel, gate metal or fixed charge, and the layer was put at the interface by hand. The potentials have no explicit long-range electrostatics. PET-MAD's energies favour large dipoles more than r²SCAN's do, so it probably exaggerates differences between layers. The slab's free faces can set its gap. The melt's height is fixed by an assumed volume for each oxide, which the added thickness mostly repeats.", "note": "This is one small glass. Its step scatters from glass to glass by 0.6 to 1.2 V, depending on the layer, so only the mean of many is a prediction. A state's shares are as the DFT code divides it among the atoms, and another division would give other shares.", "zero_of_the_shifts": "The blank only adds HfO₂ to HfO₂, which should shift nothing, yet its vacuum step lies 0.26 ± 0.05 V from that of the stack with no layer, for an unknown cause. So the zero of these shifts is unsure by about that much, and those from the blank were mostly more negative than the measured ones.", "threshold_shift_of_all_cells_V": {"mean": -1.033, "standard_error": 0.081, "cells": 127, "mean_from_the_stack_with_no_layer": -0.768}, "r2SCAN": {"vacuum_step_hafnia_less_silica_eV": -0.041, "slab_gap_eV": 3.834, "highest_filled_state_shares": {"O": 0.95, "Si": 0.0, "Hf": 0.05, "Ba": 0.0, "Ti": 0.0}, "lowest_empty_state_shares": {"O": 0.59, "Si": 0.11, "Hf": 0.01, "Ba": 0.25, "Ti": 0.03}, "threshold_shift_V": -1.821, "largest_force_left_eV_per_angstrom": 0.1, "dopants": {"Ba": {"effective_coordination_number": 5.25, "oxygen_bond_angstrom": 2.698, "share_of_its_oxygens_on_Si": 0.31, "share_of_its_oxygens_on_Hf": 0.65}, "Ti": {"effective_coordination_number": 3.94, "oxygen_bond_angstrom": 1.819, "share_of_its_oxygens_on_Si": 0.25, "share_of_its_oxygens_on_Hf": 0.5}}, "Si_O_Si_bridges": 45, "oxygens_on_one_Si": 6, "O_O_bonds": 0}, "structure_from_the_learned_potentials": {"cell_angstrom": [10.5, 10.5, 29.0], "elements": "O O O O Si O Si O O O O O Si O O Si Si Si O Si Si O O O Si O Si O O Si O O O Si O O O O O Si Si O O Si O O O O O Si Si O O O O O O Si Si O Si O O O Si Si O O Si O O Si O Hf Hf O O O O O O O O O O O O Hf O O Hf Hf O O O Hf Hf O O Hf O Hf Hf O Hf Hf Hf Hf O O Hf O Hf O O O O O O O O O O Hf O O O O Hf Hf Hf Hf O O O O Hf O Hf O O Hf O O O Ba Ba Ti O O O Ba Ba Ba O O O Ba O O Ti O", "tags": "010011110010000101000110111100010010000011101100100010111111000110101101212112222211122112221222111211121121112222121111211121222112122222212111111111111111111111", "positions_angstrom": [[7.958, 3.794, 7.382], [6.319, 8.86, 9.799], [5.118, 6.359, 5.082], [9.864, 5.05, 5.831], [3.162, 9.093, 9.319], [0.611, 3.033, 9.412], [3.155, 4.158, 10.919], [8.34, 0.716, 12.979], [9.252, 0.925, 7.533], [0.346, 1.408, 5.4], [4.414, 3.163, 11.339], [6.62, 9.999, 7.396], [1.799, 3.466, 8.344], [5.679, 4.941, 7.171], [5.818, 0.955, 5.223], [0.17, 7.551, 14.571], [1.825, 1.175, 6.078], [6.997, 7.669, 10.671], [1.164, 7.209, 6.289], [4.845, 2.131, 5.774], [5.746, 4.946, 5.538], [6.27, 3.666, 9.441], [6.73, 1.946, 11.384], [1.703, 10.051, 6.084], [0.548, 2.756, 11.001], [5.799, 6.926, 11.429], [9.779, 8.071, 11.743], [6.702, 4.5, 11.887], [5.318, 7.782, 7.412], [0.31, 5.913, 6.863], [3.46, 8.271, 5.737], [1.718, 3.758, 11.616], [8.858, 8.914, 8.562], [5.643, 9.071, 8.345], [3.773, 7.747, 9.943], [2.117, 8.838, 8.162], [7.311, 4.863, 5.073], [4.976, 3.59, 5.022], [1.847, 2.175, 7.366], [2.095, 8.552, 6.564], [9.185, 7.408, 9.067], [0.075, 9.488, 11.778], [8.491, 0.575, 10.157], [9.296, 1.217, 5.904], [1.51, 6.863, 15.051], [3.05, 3.899, 9.291], [4.357, 10.012, 8.663], [9.771, 6.56, 7.888], [10.213, 7.393, 10.332], [6.4, 3.652, 7.855], [5.002, 7.804, 5.812], [8.697, 2.614, 5.328], [8.136, 8.256, 11.705], [8.28, 0.032, 5.354], [0.321, 10.471, 9.305], [9.489, 2.652, 11.47], [3.512, 5.651, 11.396], [9.256, 10.489, 8.849], [8.31, 1.437, 11.573], [3.823, 8.144, 12.618], [6.719, 10.214, 5.759], [3.318, 1.574, 5.5], [5.481, 2.404, 7.284], [1.21, 1.319, 11.447], [0.94, 10.384, 10.771], [8.514, 4.124, 5.886], [2.476, 9.873, 10.562], [6.064, 8.851, 5.134], [6.051, 3.37, 11.005], [7.798, 6.747, 9.603], [1.253, 4.799, 7.595], [4.162, 7.153, 11.429], [6.296, 2.476, 22.155], [9.022, 9.346, 19.843], [7.76, 2.474, 23.547], [6.334, 7.753, 16.577], [2.21, 2.563, 18.103], [1.043, 5.977, 22.158], [1.043, 9.481, 22.154], [1.046, 2.48, 22.164], [9.018, 9.49, 21.957], [3.807, 7.73, 23.913], [4.896, 0.775, 20.249], [9.904, 0.789, 20.269], [4.843, 2.511, 18.18], [6.613, 4.222, 23.977], [3.77, 9.491, 21.958], [0.834, 0.851, 18.198], [6.913, 4.478, 16.894], [3.805, 4.228, 23.924], [5.183, 7.725, 22.448], [7.765, 5.973, 23.546], [7.752, 4.411, 19.899], [1.368, 7.729, 23.966], [9.021, 2.477, 21.965], [5.177, 0.727, 22.446], [6.208, 4.075, 18.687], [10.241, 4.216, 20.37], [7.713, 7.732, 20.203], [10.427, 0.73, 22.449], [4.802, 9.44, 18.244], [6.328, 7.839, 18.669], [3.607, 9.424, 19.863], [6.618, 7.724, 23.972], [3.608, 5.961, 19.748], [6.01, 0.661, 18.15], [7.765, 9.478, 23.543], [3.527, 2.403, 19.805], [7.365, 9.769, 18.723], [4.982, 7.795, 20.342], [2.515, 5.977, 23.543], [6.292, 9.476, 22.158], [2.514, 2.478, 23.552], [9.053, 4.228, 23.92], [2.426, 4.171, 20.224], [1.361, 0.726, 23.976], [2.55, 5.472, 18.032], [7.889, 4.7, 14.57], [10.236, 5.563, 18.222], [10.14, 2.608, 18.287], [9.052, 0.726, 23.922], [10.244, 7.73, 20.255], [4.902, 4.085, 20.309], [8.991, 6.09, 19.764], [6.61, 0.727, 23.972], [2.803, 0.842, 14.406], [3.803, 0.73, 23.92], [1.364, 4.23, 23.978], [10.43, 7.729, 22.445], [8.932, 2.637, 19.891], [7.635, 6.252, 16.089], [10.429, 4.226, 22.452], [4.945, 4.784, 14.367], [9.02, 5.979, 21.961], [9.057, 7.73, 23.914], [3.772, 5.974, 21.961], [2.514, 9.481, 23.542], [3.77, 2.482, 21.966], [5.177, 4.223, 22.452], [7.98, 6.666, 18.071], [6.294, 5.972, 22.161], [1.099, 4.202, 18.719], [2.58, 7.747, 19.599], [5.265, 5.963, 18.551], [0.314, 9.2, 14.715], [0.99, 7.636, 17.588], [3.734, 2.969, 15.858], [1.417, 0.108, 15.346], [0.354, 1.339, 16.07], [10.116, 9.753, 18.198], [2.069, 10.147, 16.956], [4.137, 0.391, 12.394], [8.454, 2.577, 15.893], [7.852, 9.489, 14.865], [9.357, 7.22, 15.515], [6.442, 0.839, 16.259], [2.307, 0.547, 19.673], [4.097, 7.172, 15.157], [7.346, 2.136, 18.771], [6.679, 6.95, 14.227], [6.493, 5.254, 13.586], [10.207, 7.231, 13.023]]}, "structure_after_r2SCAN": {"cell_angstrom": [10.5, 10.5, 29.0], "elements": "O O O O Si O Si O O O O O Si O O Si Si Si O Si Si O O O Si O Si O O Si O O O Si O O O O O Si Si O O Si O O O O O Si Si O O O O O O Si Si O Si O O O Si Si O O Si O O Si O Hf Hf O O O O O O O O O O O O Hf O O Hf Hf O O O Hf Hf O O Hf O Hf Hf O Hf Hf Hf Hf O O Hf O Hf O O O O O O O O O O Hf O O O O Hf Hf Hf Hf O O O O Hf O Hf O O Hf O O O Ba Ba Ti O O O Ba Ba Ba O O O Ba O O Ti O", "tags": "010011110010000101000110111100010010000011101100100010111111000110101101212112222211122112221222111211121121112222121111211121222112122222212111111111111111111111", "positions_angstrom": [[7.958, 3.794, 7.382], [6.329, 8.857, 9.797], [5.118, 6.359, 5.082], [9.864, 5.05, 5.831], [3.157, 9.097, 9.328], [0.603, 3.037, 9.394], [3.161, 4.16, 10.914], [8.332, 0.698, 12.931], [9.252, 0.925, 7.533], [0.346, 1.408, 5.4], [4.446, 3.209, 11.341], [6.62, 9.999, 7.396], [1.799, 3.466, 8.344], [5.679, 4.941, 7.171], [5.818, 0.955, 5.223], [0.383, 7.637, 14.53], [1.825, 1.175, 6.078], [7.017, 7.644, 10.648], [1.164, 7.209, 6.289], [4.845, 2.131, 5.774], [5.746, 4.946, 5.538], [6.266, 3.674, 9.432], [6.724, 1.943, 11.357], [1.703, 10.051, 6.084], [0.539, 2.776, 10.987], [5.815, 6.878, 11.358], [9.81, 8.074, 11.738], [6.826, 4.492, 11.848], [5.318, 7.782, 7.412], [0.31, 5.913, 6.863], [3.46, 8.271, 5.737], [1.709, 3.78, 11.586], [8.858, 8.914, 8.562], [5.643, 9.071, 8.345], [3.77, 7.759, 9.957], [2.117, 8.838, 8.162], [7.311, 4.863, 5.073], [4.976, 3.59, 5.022], [1.847, 2.175, 7.366], [2.095, 8.552, 6.564], [9.198, 7.41, 9.069], [0.055, 9.514, 11.742], [8.484, 0.59, 10.125], [9.296, 1.217, 5.904], [1.721, 6.925, 14.975], [3.054, 3.888, 9.285], [4.357, 10.012, 8.663], [9.771, 6.56, 7.888], [10.231, 7.383, 10.325], [6.4, 3.652, 7.855], [5.002, 7.804, 5.812], [8.697, 2.614, 5.328], [8.159, 8.22, 11.686], [8.28, 0.032, 5.354], [0.336, 10.481, 9.293], [9.475, 2.672, 11.441], [3.496, 5.659, 11.385], [9.271, 10.487, 8.849], [8.312, 1.448, 11.543], [3.932, 8.112, 12.643], [6.719, 10.214, 5.759], [3.318, 1.574, 5.5], [5.481, 2.404, 7.284], [1.188, 1.344, 11.434], [0.951, 10.407, 10.768], [8.514, 4.124, 5.886], [2.487, 9.894, 10.565], [6.064, 8.851, 5.134], [6.078, 3.392, 11.004], [7.808, 6.736, 9.569], [1.253, 4.799, 7.595], [4.192, 7.132, 11.429], [6.697, 2.577, 22.12], [9.432, 9.445, 19.807], [8.162, 2.574, 23.513], [6.663, 7.825, 16.538], [2.616, 2.653, 18.052], [1.444, 6.077, 22.123], [1.445, 9.581, 22.12], [1.447, 2.58, 22.13], [9.42, 9.59, 21.922], [4.208, 7.831, 23.879], [5.313, 0.864, 20.218], [10.319, 0.89, 20.229], [5.247, 2.598, 18.217], [7.014, 4.322, 23.942], [4.172, 9.591, 21.924], [1.244, 0.952, 18.126], [7.202, 4.504, 16.844], [4.207, 4.329, 23.89], [5.584, 7.825, 22.414], [8.167, 6.074, 23.512], [8.16, 4.49, 19.876], [1.77, 7.83, 23.932], [9.423, 2.578, 21.931], [5.578, 0.827, 22.412], [6.598, 4.165, 18.692], [10.659, 4.312, 20.318], [8.116, 7.828, 20.143], [10.828, 0.83, 22.415], [5.199, 9.53, 18.236], [6.707, 7.925, 18.647], [3.992, 9.508, 19.847], [7.02, 7.825, 23.938], [3.993, 6.064, 19.718], [6.392, 0.746, 18.212], [8.167, 9.578, 23.509], [3.908, 2.503, 19.785], [7.781, 9.851, 18.648], [5.379, 7.889, 20.307], [2.917, 6.077, 23.509], [6.694, 9.576, 22.124], [2.915, 2.578, 23.517], [9.454, 4.329, 23.886], [2.819, 4.279, 20.163], [1.763, 0.827, 23.941], [2.938, 5.613, 17.979], [8.249, 4.719, 14.543], [10.612, 5.654, 18.171], [10.54, 2.705, 18.228], [9.454, 0.826, 23.887], [10.637, 7.827, 20.195], [5.294, 4.196, 20.29], [9.383, 6.175, 19.727], [7.011, 0.827, 23.938], [3.118, 0.796, 14.286], [4.205, 0.83, 23.886], [1.766, 4.331, 23.944], [10.832, 7.83, 22.41], [9.358, 2.735, 19.857], [7.923, 6.283, 16.072], [10.831, 4.326, 22.418], [5.271, 4.617, 14.388], [9.421, 6.08, 21.926], [9.459, 7.831, 23.879], [4.174, 6.075, 21.926], [2.916, 9.582, 23.507], [4.172, 2.582, 21.932], [5.579, 4.323, 22.417], [8.297, 6.665, 18.036], [6.696, 6.073, 22.127], [1.508, 4.308, 18.645], [2.962, 7.849, 19.568], [5.64, 6.052, 18.525], [0.553, 9.281, 14.651], [1.349, 7.738, 17.555], [4.296, 2.688, 15.827], [1.726, 0.145, 15.268], [0.73, 1.423, 16.004], [10.516, 9.861, 18.157], [2.44, 10.224, 16.867], [4.395, 0.246, 12.302], [8.813, 2.637, 15.96], [7.983, 9.52, 14.899], [9.592, 7.329, 15.504], [6.657, 0.969, 16.273], [2.723, 0.638, 19.605], [4.32, 6.932, 15.237], [7.769, 2.227, 18.731], [6.848, 6.878, 14.209], [6.786, 5.167, 13.602], [10.313, 7.28, 13.015]]}, "run_times": ["melt and quench of 2 cells with the learned potential PET-MAD, 64 runs (162 atoms): 2,388 to 5,431 s each on 4 vCPUs (AMD EPYC, Intel Xeon).", "r²SCAN relaxation, 127 runs (162 atoms): 102 to 823 s each on 16 vCPUs (AMD EPYC, Intel Xeon).", "HSE06 single point, 4 runs (162 atoms): 502 to 1,070 s each on 16 vCPUs (AMD EPYC, Intel Xeon)."]}